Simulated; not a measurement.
{"formula": "Cr(SO4)2", "space_group": "C2/m", "property": "lattice thermal conductivity", "of": {"temperature_K": 300}, "method": {"name": "harmonic phonons by finite displacements in r²SCAN+U+rVV10", "program": "Our DFT code for the forces and phonopy 4.13 for the interpolation, with our own scripts for the force constants and sums", "known_error": "In our tests of r²SCAN, 11 of 136 crystals with a measured structure had an imaginary mode, and in 7 crystals whose lowest mode was at 20i to 73i cm⁻¹, VASP's lay within 9 cm⁻¹ of it."}, "notes": ["The electrons are smeared by 0.15 eV, which weakens any anomaly that comes from the Fermi surface.", "r²SCAN can invent an imaginary mode in a magnetic metal: in our test it gave a stable ferromagnet (hcp Co) a large one, in two programs.", "The k-points can move a metal's low modes far: in our tests a denser mesh raised one by half in one metal, and made a large imaginary one real in another.", "Wavevectors q are in the reciprocal axes of the conventional cell.", "The remaining notes are on the crystal's structure and ground state.", "r²SCAN+U+rVV10 can choose the wrong magnetic order, or give one to a crystal that really has none."], "caution": "Some of these results are doubtful; see the notes after them.", "values": {"conductivity_W_per_m_K": null}, "structure": {"cell": {"a": 9.007, "b": 6.751, "c": 4.52, "beta": 98.8}, "sites": [["Cr", "2a", 0, 0, 0], ["S", "4i", 0.2009, 0, 0.6551], ["O", "4i", 0.1643, 0, 0.3218], ["O", "4i", 0.3586, 0, 0.7458], ["O", "8j", 0.1178, 0.171, 0.7761]], "relaxed_in": "r²SCAN+U+rVV10 (U = 1 eV on Cr)", "starting_structure": "a calculated one from the Alexandria database"}, "ground_state": {"method": "r²SCAN+U+rVV10", "program": "our DFT code", "energy_above_hull_meV_per_atom": 120, "magnetic_order": "ferromagnetic", "kind_of_order_is_decided_in_this_method": false}, "notes_on_the_results": {"notes": ["No conductivity was calculated, since the Boltzmann equation needs every phonon to be real.", "The imaginary modes weren't calculated again with more k-points, although too few can make one where the bands are steep.", "There are imaginary modes at 3 of the 6 wavevectors that were calculated. The lowest calculated mode is 1402i cm⁻¹ at the zone-boundary point q = (1, 0, 0). It has 65% of its kinetic energy on O and 35% on S. O moves furthest. So the crystal, as calculated, would distort at 0 K. But the noise in the force constants is put at 6.55 eV/Å², far above the usual. With a Hubbard U that can mean that the slightest shifts rearrange the electrons, so that the forces aren't proportional to them. The size of that frequency then means little.", "With a Hubbard U, so large an imaginary mode, beside unusually noisy force constants, probably means that the electrons' calculated state is itself unstable, or nearly so, to an order of charges or orbitals that its cell or symmetry leaves out. It then doesn't show that the real crystal distorts. So none of its frequencies counts as a value.", "The remaining notes are on the crystal's structure and ground state.", "The crystal's relaxation moved far from the starting structure.", "The magnetic order is undecided, since the lowest states are too close to rank with confidence.", "The crystal comes out as a metal with its U, which suits insulators: a U favours moments, and an order of charges or orbitals that would open a gap can be missed."]}, "run_times": {"this_property": ["Our DFT code, r²SCAN+U+rVV10 single point, 92 runs (spin-polarised): from 18 s (11 atoms, 480 k-points) to 3.9 min (22 atoms, 240 k-points) on 16 vCPUs, summing to 2.1 h.", "phonopy, phonon spectrum and thermal properties from given force constants (11 atoms): 2 s on 4 vCPUs (AMD EPYC).", "phonopy, phonon density of states from given force constants (11 atoms): 2 s on 4 vCPUs (AMD EPYC).", "Together these used 34 vCPU-hours."]}}